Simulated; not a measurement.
{"formula": "Li4Y3NpSe8", "space_group": "R-3m", "property": "orbital make-up of the electronic states", "method": {"name": "r²SCAN, with Löwdin's projections of the states", "program": "our DFT code", "known_error": "In our tests on 61 crystals, our DFT code and VASP agreed within 0.05 eV on a centre and 1 point on a share nine times in ten, but another choice of orbitals often changes a share by 10 to 60% of itself, and typically moves a centre by 0.1 eV, or by 0.3 for an early metal's d and 0.7 for a metal's p."}, "notes": ["Our DFT code projects the states on free atoms' orbitals, made orthogonal by Löwdin's method, and our own script averages over energy, so counts and shares are approximate.", "A shell's centre is the mean energy of the middle 80% of its filled states, over all its element's atoms, and its marks are the means around their 10% and 90% points. Its count includes its share of the bonds, so a formally empty shell has one too.", "In reality the 5f states of Np are much changed by spin–orbit coupling and by correlation, which are left out, so their figures are only a rough guide.", "The shares of the highest filled and the lowest empty state are means over any states that are degenerate with them. Those within 0.3 eV can differ, since a flatter band nearby can outweigh that state.", "The rest of the states lies in shells that aren't named, such as most elements' outer s, or in no orbital, as between the atoms. Most metals' empty p shells aren't projected on, so their neighbours' counts and shares take in part of that weight.", "The d shells of Y and Np are wide enough to take in part of the neighbours' states, so their weight in the filled states can be too high.", "These states are calculated without spin–orbit coupling, which would split Se 4p, and could mix or swap the make-up of the band edges.", "The remaining notes are on the crystal's structure and ground state.", "A partly filled 5f shell has several states in r²SCAN, and a calculation can end in one that is up to 0.1 eV per atom above the lowest, with another gap and another ranking of the magnetic orders.", "The ground state's moments on neptunium are the spins alone, without the orbital moments that spin–orbit coupling brings. The real moments on neptunium, and their order, may be quite different, or they may vanish.", "r²SCAN puts the filled 5f levels of neptunium too high and the empty ones too low, so the real gap may be much wider than r²SCAN's.", "With spin–orbit coupling a gap in r²SCAN is usually too narrow, so it needn't be nearer the real one than the gap without.", "r²SCAN can choose the wrong magnetic order, or give one to a crystal that really has none."], "caution": "The crystal's structure or ground state is in some doubt; see the notes after the results.", "values": {"filled_shells": {"Y 4d": {"electrons_per_atom": 1.8, "centre_eV": null, "lower_mark_eV": null, "upper_mark_eV": -2.1}, "Np 6d": {"electrons_per_atom": 2.0, "centre_eV": null, "lower_mark_eV": null, "upper_mark_eV": -2.2}, "Np 5f": {"electrons_per_atom": 4.2, "centre_eV": -0.36, "lower_mark_eV": -1.9, "upper_mark_eV": -0.1}, "Se 4p": {"electrons_per_atom": 4.8, "centre_eV": -2.82, "lower_mark_eV": -4.1, "upper_mark_eV": -1.7}}, "shares_within_0.3_eV_of_the_valence_band_top_percent": {"Np 5f": 86, "Se 4p": 10, "Y 4d": 3, "the rest": 1}, "shares_within_0.3_eV_of_the_conduction_band_bottom_percent": {"Y 4d": 62, "Np 6d": 18, "Se 4p": 9, "Np 5f": 2, "the rest": 8}, "shares_of_the_highest_filled_state_percent": {"Np 5f": 80, "Se 4p": 17, "Y 4d": 1, "the rest": 1}, "shares_of_the_lowest_empty_state_percent": {"Y 4d": 66, "Np 6d": 18, "Se 4p": 8, "the rest": 8}}, "structure": {"cell": {"a": 8.195, "c": 19.463}, "sites": [["Li", "3a", 0, 0, 0], ["Li", "9e", 0.5, 0, 0], ["Y", "9d", 0.5, 0, 0.5], ["Np", "3b", 0, 0, 0.5], ["Se", "6c", 0, 0, 0.2504], ["Se", "18h", 0.1635, 0.8365, 0.0822]], "relaxed_in": "r²SCAN", "starting_structure": "a calculated one from the Alexandria database"}, "ground_state": {"method": "r²SCAN", "program": "our DFT code", "energy_above_hull_meV_per_atom": 6, "magnetic_order": "antiferromagnetic"}, "notes_on_the_results": {"notes": ["Part of Y 4d lies far down, among the s bands, which pull its lower mark down to −11.5 eV, and can pull its centre too, which comes out at −3.78 eV, so neither is given as a value.", "Part of Np 6d lies far down, among the s bands, which pull its lower mark down to −12.9 eV, and can pull its centre too, which comes out at −4.38 eV, so neither is given as a value.", "Energies are from the valence-band top, and states are counted down to −12 eV, or −17 for Y 4d, Np 6d and Se 4p. A shell may have gaps between its marks, so its centre is a mean and needn't be a level. Weight in a distant band can pull a mark far out, and the centre too.", "The remaining notes are on the crystal's structure and ground state.", "The ground state's band edges weren't searched for again with spin–orbit coupling, so its gap with that may be too wide."]}, "run_times": {"this_property": ["Our DFT code, r²SCAN single point with density of states (32 atoms, 4×4×4 k-mesh, 9×9×9 k-mesh for the density of states, spin-polarised): 19 min on 16 vCPUs (Intel Xeon)."]}}